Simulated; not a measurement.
{"formula": "LuPtBi", "space_group": "F-43m", "property": "relaxed structure and ground state", "method": {"name": "B3LYP", "program": "dft", "in_general": "The crystal is relaxed with density functional theory in a plane-wave PAW code, using B3LYP, a hybrid functional that was fitted to molecules, with a fifth of exact exchange, with spin. DFT starts from a learned potential's guess (PET-MAD or PET-OMat) where that lies near the starting structure, and from the starting structure too where the guess goes far. A few collinear magnetic orders are tried wherever a moment survives, and the relaxation keeps the starting symmetry unless such an order lowers it. All this is at 0 K, for perfectly ordered crystals, without zero-point energy, spin–orbit coupling, a Hubbard U or long-range dispersion forces. Here r²SCAN relaxes each crystal first and searches its magnetic orders. B3LYP then relaxes it again on a coarser k-mesh, and its energy is corrected to the usual mesh by the change that r²SCAN shows between the two. In HSE06, where we tested it, that leaves an error of about 2 meV per atom in an insulator, and up to 20 in a metal. Where both functionals give a crystal no moments and a gap of over 0.15 eV, and r²SCAN shows that the coarser mesh displaces its structure, that is corrected in the same way."}, "notes": ["B3LYP began from r²SCAN's result, and ran on a coarser k-mesh. Its energy is corrected to the usual mesh by the change that r²SCAN shows between the two, which in a metal leaves it uncertain by 5 to 20 meV per atom."], "caution": "Some of these results are doubtful; see the notes after them.", "structure": {"cell": {"a": 6.724}, "sites": [["Lu", "4a", 0, 0, 0], ["Pt", "4c", 0.25, 0.25, 0.25], ["Bi", "4b", 0.5, 0.5, 0.5]], "relaxed_in": "B3LYP", "starting_structure": "a calculated one from the Materials Project", "before_relaxation": {"space_group": "F-43m", "cell": {"a": 6.612}, "sites": [["Lu", "4a", 0, 0, 0], ["Pt", "4c", 0.25, 0.25, 0.25], ["Bi", "4b", 0.5, 0.5, 0.5]]}}, "values": {"volume_Å3_per_atom": 25.33, "density_g_per_cm3": 12.65, "formation_energy_eV_per_atom": -1.198, "magnetic_order": "none"}, "notes_on_the_results": {"notes": ["Relaxed LuPtBi: space group F-43m, 3 atoms in the primitive cell, 25.33 Å³ per atom, 12.65 g/cm³", "Neighbours: Lu has 4 Pt at 2.91 Å and 6 Bi at 3.36 Å. Pt has 4 Lu at 2.91 Å and 4 Bi at 2.91 Å. Bi has 4 Pt at 2.91 Å and 6 Lu at 3.36 Å.", "Formation energy: −1.198 eV per atom, from hcp Lu (space group P6_3/mmc, ferromagnetic in the lowest state that our search found in B3LYP, unlike the real metal), fcc Pt (space group Fm-3m, ferromagnetic in the lowest state that our search found in B3LYP, unlike the real metal) and rhombohedral Bi (space group R-3m).", "Magnetism: no moments. No lower state with moments came from a search in r²SCAN, or from a start with high spins in B3LYP.", "r²SCAN had relaxed the crystal to 24.19 Å³ per atom.", "Band gap (B3LYP): not settled. The run ends with no gap, but an unscreened hybrid keeps a slight overlap of bands that its start had, so a gap of a few tenths of an eV isn't ruled out."]}, "run_times": {"this_calculation": ["r²SCAN single point, 6 runs (3 atoms): from 4 s (432 k-points, light settings) to 10 s (14×14×14 k-mesh) on 4 vCPUs (AMD EPYC), summing to 41 s.", "r²SCAN relaxation, 2 runs (3 atoms): 6 s (8×8×8 k-mesh, 4 steps) and 13 s (14×14×14 k-mesh, 3 steps) on 4 vCPUs (AMD EPYC).", "B3LYP single point, 3 runs (3 atoms, 7×7×7 k-mesh): from 29 s to 42 s (spin-polarised) on 16 vCPUs (AMD EPYC), summing to 1.9 min.", "B3LYP relaxation (3 atoms, 7×7×7 k-mesh, 5 steps): 83 s on 16 vCPUs (AMD EPYC).", "Together these used 56 vCPU-minutes."]}}